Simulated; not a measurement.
{"formula": "Rb2InNp3O12", "space_group": "C2/m", "property": "electric field gradients and quadrupole couplings", "method": {"name": "r²SCAN+U (U = 1 eV on Np)", "program": "dft", "known_error": "In our tests on 74 crystals, none a known magnet or with a U, 83 quadrupole couplings lay typically 10% from the measured ones, but small ones can be far off, and in four salts with nearly degenerate d orbitals Fe's Mössbauer splittings were mostly 1.6 to 3 times too large."}, "notes": ["The gradients are for atoms at rest. Vzz is the tensor's principal value of largest size. A coupling is the size of eQVzz/h, for the isotope's tabulated quadrupole moment Q (Stone, IAEA, INDC(NDS)-0833, 2021). A site's number counts its element's sites in the structure's order.", "Spin–orbit coupling is left out, which can move the gradients at and beside In and Np. In our tests it moved some heavy elements' by next to nothing, and Bi's in Bi₂Se₃ by over half.", "The gradients are those of the magnetic state, whose order, uneven filling of the orbitals or slight distortion can give a site a gradient or an asymmetry that the structure's symmetry forbids. Where it makes a site's atoms differ, the largest is given. An NQR line leaves out the hyperfine field of that order, which would split it.", "The remaining notes are on the crystal's structure and ground state.", "The ground state's moments on neptunium are the spins alone, without the orbital moments that spin–orbit coupling brings. The real moments on neptunium, and their order, may be quite different, or they may vanish.", "With spin–orbit coupling a gap in r²SCAN+U is usually too narrow, so it needn't be nearer the real one than the gap without.", "r²SCAN+U can choose the wrong magnetic order, or give one to a crystal that really has none.", "With a U, an order of the f orbitals can distort a crystal far more than it really does."], "caution": "Some of these results are doubtful; see the notes after them.", "structure": {"cell": {"a": 12.881, "b": 7.865, "c": 7.612, "beta": 122.05}, "sites": [["Rb", "4i", 0.3905, 0, 0.6534], ["In", "2a", 0, 0, 0], ["Np", "2c", 0, 0, 0.5], ["Np", "4e", 0.25, 0.25, 0], ["O", "4i", 0.0666, 0, 0.3268], ["O", "4i", 0.3177, 0, 0.0705], ["O", "8j", 0.1204, 0.1877, 0.6793], ["O", "8j", 0.129, 0.1988, 0.0669]], "relaxed_in": "r²SCAN+U (U = 1 eV on Np)", "starting_structure": "a calculated one from the Alexandria database"}, "values": {"sites": {"Rb": {"Vzz_1e21_V_per_m2": 0.64, "asymmetry": 0.12, "isotope": "87Rb", "quadrupole_coupling_size_MHz": 2.08, "highest_NQR_line_MHz": 1.04}, "In": {"Vzz_1e21_V_per_m2": 2.99, "asymmetry": 0.61, "Vzz_axis": "at 77° to its shortest bond (to O)", "isotope": "115In", "quadrupole_coupling_size_MHz": 55.8, "highest_NQR_line_MHz": 9.01}, "Np1": {"Vzz_1e21_V_per_m2": null}, "Np2": {"Vzz_1e21_V_per_m2": null}, "O1": {"Vzz_1e21_V_per_m2": 5.84, "asymmetry": 0.39, "isotope": "17O", "quadrupole_coupling_size_MHz": 3.61, "highest_NQR_line_MHz": 1.05}, "O2": {"Vzz_1e21_V_per_m2": -3.58, "asymmetry": 0.99, "isotope": "17O", "quadrupole_coupling_size_MHz": 2.22, "highest_NQR_line_MHz": 0.587}, "O3": {"Vzz_1e21_V_per_m2": 3.84, "asymmetry": 0.58, "isotope": "17O", "quadrupole_coupling_size_MHz": 2.37, "highest_NQR_line_MHz": 0.673}, "O4": {"Vzz_1e21_V_per_m2": 5.52, "asymmetry": 0.45, "isotope": "17O", "quadrupole_coupling_size_MHz": 3.42, "highest_NQR_line_MHz": 0.989}}}, "ground_state": {"method": "r²SCAN+U", "program": "dft", "energy_above_hull_meV_per_atom": 51, "magnetic_order": "antiferromagnetic"}, "notes_on_the_results": {"notes": ["In 10²¹ V/m², Vzz comes out as +41.0 (asymmetry 0.58) at Np1 and +31.9 (asymmetry 0.70) at Np2. That isn't given as a value, since the f shell may be partly filled, and this calculation can't be relied on for which of its orbitals are filled.", "By Löwdin's projections, In's p orbital along the axis of Vzz holds 0.37 electrons, and the two across it 0.39 each on average. These counts move charge from anions to cations, so they compare only between sites with like neighbours, and to about 0.03 electron. In our tests an imbalance of under 0.2 electron followed the gradient poorly.", "Where the asymmetry is near 1, Vzz's sign and axis say little.", "The remaining notes are on the crystal's structure and ground state.", "The crystal's relaxation began in space group R-3m with 18 atoms in the primitive cell, and didn't keep that symmetry.", "The electrons with a U may settle in several states, and this is the lowest that a search found in this cell."]}, "run_times": {"this_property": ["r²SCAN+U single point with electric field gradients (18 atoms, 5×5×5 k-mesh, spin-polarised): 92 s on 16 vCPUs (Intel Xeon).", "r²SCAN+U single point (18 atoms, 5×5×5 k-mesh, spin-polarised): 45 s on 16 vCPUs (AMD EPYC).", "Together these used 37 vCPU-minutes."]}}